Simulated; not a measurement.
{"what": "Decomposition of WO2F in the gas", "formula": "WO2F", "about": "The first step by which one uncharged molecule falls into two, in the gas, which competes with atomic layer deposition. Routes of several steps, chains of radicals, reactions between molecules and those on surfaces weren't searched, and any of them can be far faster. The molecule is a precursor, a co-reactant or a possible by-product of a cycle that deposits a conductor, and may never have been made. Formulas show which atoms are joined, and no multiple bonds.", "method": {"program": "The DFT code, in Gaussian basis sets, with all electrons and scalar relativity (X2C), but for the values that are marked as in plane waves.", "search": "The learned potential OrbMol-v2 searched each species' shapes, conformers and spins. It also ranked the breaking of every bond outside a ring, and the usual eliminations, in which an atom or group moves through a ring of up to six to another that then leaves. It sought the saddles of up to six with low products. DFT followed the loss of each ligand from a metal, and what the potential found likeliest of the rest. Retro-ene steps, those that break two bonds of a ring, and most within one alkyl group weren't searched.", "structures": "The lowest few forms of each low spin, and the saddles, were relaxed in PBE0-D3(BJ), which also gave the harmonic vibrations. That used x2c-TZVPPall on C and H, and the energies' basis on other atoms.", "energies": "Single points on those structures, each with a search for lower electronic states, in x2c-TZVPPall (quadruple zeta from K on) with added diffuse functions, and with no counterpoise correction. Open shells are unrestricted, and so is a singlet where that lowers it. Each species has the spin that is lowest in ωB97M-V, which is the main method, and a saddle has the molecule's. ωB97M(2) is a double hybrid, which can fail badly for a partly filled d shell.", "CCSD(T)": "On restricted Hartree–Fock orbitals, in x2c-TZVPPall, plus MP2's change on going to x2c-QZVPPall with added diffuse functions. Hf to Hg instead have cc-pwCVTZ-PP and cc-pwCVQZ-PP, with core potentials. The valence is correlated, with any shells just under it. It isn't extrapolated to a complete basis.", "plane_waves": "Four functionals that are used on metals' surfaces are shown for comparison, and enter no rate. They are PAW single points on the same structures and spins, with 10 Å or more between periodic images, and cutoffs centred on 510 or 570 eV. RPBE has no dispersion, and optB88-vdW is close kin to rev-vdW-DF2, so their agreement shows little.", "thermal_terms": "An ideal gas of rigid rotors with unscaled harmonic vibrations, in one conformer. The entropy of modes under about 100 cm⁻¹ is damped by Grimme's formula. All the methods share these terms, and the spin–orbit shift.", "charges_and_bond_orders": "Intrinsic charges come from the DFT code's own form of intrinsic atomic orbitals, and bond orders are Wiberg–Mayer indices in similar orbitals.", "rates": "A channel with a saddle has transition-state theory's rate, with no tunnelling. One without is a rough ceiling, as no path was calculated: the equilibrium constant, times the rate at which its products would rejoin at every collision of hard spheres 5 Å across. That ceiling and kT/h cap every channel. A barrier to rejoining, a change of spin or the need to line up can make the real rate lower by powers of ten. Each is then slowed to 100 Pa of N2 by Lindemann and Hinshelwood's formula, with strong collisions and harmonic states. They're forward rates alone, and an error of 10 kJ/mol changes one 8-fold at 300 °C. The shared entropies' error can be tenfold too, and isn't in the spread."}, "check_against_measurements": "On 30 measured transition metals' bond enthalpies (nearly all to F, Cl or methyl, and none of them to Zr or Hf), ωB97M-V is off by a mean of 18 kJ/mol (4.8%), and passes the marks that were set beforehand. Against 5 measured rates of silanes' and aluminium alkyls' eliminations at high pressure, the rates were off by a mean factor of 18.1 in ωB97M-V, 19.8 in PBE0-D3(BJ) and 86.0 in r²SCAN-D4. As free-energy barriers, in ωB97M-V, 8 differences between them of over 0.2 eV (0.68 on average) were 29% off, and 100% had the right sign. So ωB97M-V missed our pass mark (tenfold, with differences under 50% off and 85% right in sign). No transition metal's rate was checked, nor the slowing at low pressure.", "searched": {"starts_of_the_molecule": 20, "channels_ranked_by_the_learned_potential": 3, "saddles_sought": 0, "saddles_that_it_found": 0}, "doubts": ["Some of these results are doubtful; see the notes after them."], "channels": [{"reaction": "WO2F → WO2 + F", "how": "a ligand leaves the metal", "products_less_the_molecule": {"enthalpy_at_298_K_kJ_per_mol": {"ωB97M-V": 602.6, "PBE0-D3(BJ)": 597.3, "r²SCAN-D4": 613.0, "ωB97M(2)": 594.9, "CCSD(T)": 583.0}, "agreement": "They agree on its sign, and span 30 kJ/mol, or 5% of ωB97M-V's.", "the_same_in_plane_waves": {"rev-vdW-DF2": 611.9, "r²SCAN+rVV10": 612.8, "optB88-vdW": 607.3, "RPBE": 582.5}, "spin–orbit_shift_within_those_kJ_per_mol (self-consistent two-component PBE0's)": -4.4, "PBE0-D3(BJ)_entropy_at_298_K_and_1_bar_J_per_mol_K": 116}, "ceiling_on_the_forward_rate_at_300_°C": {"log10_per_s_in_100_Pa_of_N2": {"ωB97M-V": -40.9, "PBE0-D3(BJ)": -40.4, "r²SCAN-D4": -41.8, "ωB97M(2)": -40.2, "CCSD(T)": -39.2}, "in_ωB97M-V": {"at_high_pressure": {"log10_per_s": -38.9, "Arrhenius_energy_kJ_per_mol": 601, "log10_of_the_prefactor_per_s": 15.9}, "log10_of_the_share_of_10_Pa_of_this_reactant_that_this_step_alone_would_split_at_equilibrium": -22.4}}}, {"reaction": "WO2F → WOF + O", "how": "a ligand leaves the metal", "products_less_the_molecule": {"enthalpy_at_298_K_kJ_per_mol": {"ωB97M-V": 671.3, "PBE0-D3(BJ)": 665.8, "r²SCAN-D4": 704.0, "ωB97M(2)": 695.0, "CCSD(T)": 685.2}, "agreement": "They agree on its sign, and span 38 kJ/mol, or 6% of ωB97M-V's.", "the_same_in_plane_waves": {"rev-vdW-DF2": 746.5, "r²SCAN+rVV10": 705.7, "optB88-vdW": 735.2, "RPBE": 700.0}, "spin–orbit_shift_within_those_kJ_per_mol (self-consistent two-component PBE0's)": -3.1, "PBE0-D3(BJ)_entropy_at_298_K_and_1_bar_J_per_mol_K": 141}, "ceiling_on_the_forward_rate_at_300_°C": {"log10_per_s_in_100_Pa_of_N2": {"ωB97M-V": -46.8, "PBE0-D3(BJ)": -46.3, "r²SCAN-D4": -49.7, "ωB97M(2)": -48.9, "CCSD(T)": -48.0}, "in_ωB97M-V": {"at_high_pressure": {"log10_per_s": -43.8, "Arrhenius_energy_kJ_per_mol": 670, "log10_of_the_prefactor_per_s": 17.3}, "log10_of_the_share_of_10_Pa_of_this_reactant_that_this_step_alone_would_split_at_equilibrium": -24.9}}}], "these_channels_together": {"conditions": "10 Pa of the vapour in 100 Pa of N2. In ωB97M-V at 300 °C the fastest is WO2F → WO2 + F, which has only a ceiling. It's for single molecules, with no oligomer counted.", "fastest_of_them_at_300_°C": "the same in every method", "log10_of_the_ceiling_on_the_forward_rate_per_s": {"100 °C": {"ωB97M-V": -69.8, "PBE0-D3(BJ)": -69.1, "r²SCAN-D4": -71.2, "ωB97M(2)": -68.7, "CCSD(T)": -67.1}, "200 °C": {"ωB97M-V": -52.2, "PBE0-D3(BJ)": -51.7, "r²SCAN-D4": -53.3, "ωB97M(2)": -51.4, "CCSD(T)": -50.1}, "300 °C": {"ωB97M-V": -40.9, "PBE0-D3(BJ)": -40.4, "r²SCAN-D4": -41.8, "ωB97M(2)": -40.2, "CCSD(T)": -39.2}, "400 °C": {"ωB97M-V": -32.9, "PBE0-D3(BJ)": -32.6, "r²SCAN-D4": -33.7, "ωB97M(2)": -32.4, "CCSD(T)": -31.5}}, "spread_across_methods_in_powers_of_ten": {"100 °C": 4.1, "200 °C": 3.2, "300 °C": 2.6, "400 °C": 2.2}, "°C_at_which_the_ceiling_on_the_forward_rate_reaches_0.01_per_s": {"ωB97M-V": "over 800", "PBE0-D3(BJ)": "over 800", "r²SCAN-D4": "over 800", "ωB97M(2)": "over 800", "CCSD(T)": "over 800"}, "°C_at_which_WO2F → WO2 + F_alone_would_split_1%_of_10_Pa_of_its_reactant_at_equilibrium": {"ωB97M-V": "over 800", "PBE0-D3(BJ)": "over 800", "r²SCAN-D4": "over 800", "ωB97M(2)": "over 800", "CCSD(T)": "over 800"}}, "species": [{"species": "WO2F", "spin_in_ωB97M-V": "doublet", "spins_relaxed_in_DFT": ["doublet"], "in_PBE0-D3(BJ)": {"ligands": [{"ligand": "F", "count": 1, "distances_Å": {"W–F": [1.859]}, "summed_bond_order": 0.71, "intrinsic_charge_e": -0.51}, {"ligand": "O", "count": 2, "distances_Å": {"W–O": [1.693]}, "summed_bond_order": 1.89, "intrinsic_charge_e": -0.58}], "centre's_charge_e": {"intrinsic": 1.68, "Bader": 2.46}, "dipole_moment_D": 2.22, "highest_filled_level_eV": -8.05, "orbital_gap_eV": 4.03, "zero_point_energy_kJ_per_mol": 20.7, "entropy_at_298_K_J_per_mol_K": 316, "atoms_Å": "W 0.000 0.000 0.000; F -0.484 1.535 0.930; O -1.062 -0.661 -1.140; O 1.602 -0.204 -0.508"}}, {"species": "WO2", "spin_in_ωB97M-V": "broken-symmetry singlet", "spins_relaxed_in_DFT": ["singlet", "triplet"], "other_low_spins'_electronic_energies_over_it_kJ_per_mol": {"triplet": {"ωB97M-V": 20.7, "PBE0-D3(BJ)": 12.4, "r²SCAN-D4": 12.0, "ωB97M(2)": 24.8}}, "in_PBE0-D3(BJ)": {"ligands": [{"ligand": "O", "count": 2, "distances_Å": {"W–O": [1.678]}, "summed_bond_order": 2.07, "intrinsic_charge_e": -0.52}], "centre's_charge_e": {"intrinsic": 1.04, "Bader": 1.71}, "atoms_Å": "W 0.000 0.000 0.000; O 0.652 0.683 1.387; O 0.245 -1.656 0.117"}}, {"species": "F", "spin_in_ωB97M-V": "doublet"}, {"species": "WOF", "spin_in_ωB97M-V": "quartet", "spins_relaxed_in_DFT": ["doublet", "quartet"], "other_low_spins'_electronic_energies_over_it_kJ_per_mol": {"broken-symmetry doublet": {"ωB97M-V": 41.1, "PBE0-D3(BJ)": 52.1, "r²SCAN-D4": 33.1, "ωB97M(2)": 48.4}}, "in_PBE0-D3(BJ)": {"ligands": [{"ligand": "F", "count": 1, "distances_Å": {"W–F": [1.888]}, "summed_bond_order": 0.67, "intrinsic_charge_e": -0.56}, {"ligand": "O", "count": 1, "distances_Å": {"W–O": [1.686]}, "summed_bond_order": 2.04, "intrinsic_charge_e": -0.58}], "centre's_charge_e": {"intrinsic": 1.13, "Bader": 1.64}, "atoms_Å": "W 0.000 0.000 0.000; F 1.305 1.147 0.739; O -1.161 -0.156 -1.213"}}, {"species": "O", "spin_in_ωB97M-V": "triplet", "other_low_spins'_electronic_energies_over_it_kJ_per_mol": {"broken-symmetry singlet": {"ωB97M-V": 85.8, "PBE0-D3(BJ)": 72.3, "r²SCAN-D4": 61.5, "ωB97M(2)": 87.5}}}], "relaxed_again_in_plane_waves": {"method": "From the same search, relaxed in rev-vdW-DF2 with the spin held, and with vibrations by finite differences. Its entropy is harmonic, at 1 bar, with softer modes raised to 50 cm⁻¹.", "species": [{"species": "WO2F", "in_rev-vdW-DF2": {"spin": "doublet", "entropy_at_298_K_J_per_mol_K": 317, "wavenumbers_cm⁻¹_(imaginary_as_negative)": "138 207 330 670 969 1013"}}]}, "notes_on_the_results": {"doubts": ["In ωB97M-V, WO2 is a mixture of spins (⟨S²⟩ is 0.44, against 0.00 for a pure singlet), and its energy isn't corrected for that."]}, "run_times": ["search over shapes, conformers and spins, with the learned potential OrbMol-v2, 3 runs (3 to 4 atoms): 14 to 16 s each on 4 vCPUs (AMD EPYC, Intel Xeon).", "rev-vdW-DF2 relaxations and vibrations in plane waves, in the DFT code (4 atoms): 766 s on 8 vCPUs (AMD EPYC).", "single points in four functionals in plane waves, in the DFT code, 7 runs (1 to 4 atoms): 52 to 320 s each on 8 vCPUs (AMD EPYC).", "PBE0-D3(BJ) relaxations and vibrations, in the DFT code, 5 runs (1 to 4 atoms): 5 to 901 s each on 4 vCPUs (AMD EPYC).", "single points in four functionals, with PBE0's charges and bond orders, in the DFT code, 8 runs (1 to 4 atoms): 4 to 219 s each on 4 vCPUs (AMD EPYC).", "survey of the ways to fall apart, with the learned potential OrbMol-v2 (4 atoms): 24 s on 4 vCPUs (AMD EPYC).", "PBE0 single points without and with spin–orbit coupling, in the DFT code, 5 runs (1 to 4 atoms): 4 to 35 s each on 4 vCPUs (AMD EPYC).", "CCSD(T) in a triple-zeta basis, and MP2 in a quadruple-zeta one, in the DFT code, 3 runs (3 to 4 atoms): 17 to 72 s each on 8 vCPUs (AMD EPYC).", "CCSD(T) in a triple-zeta basis, and MP2 in a quadruple-zeta one, in the DFT code, 2 runs (1 atoms): 3 to 4 s each on 4 vCPUs (AMD EPYC)."]}